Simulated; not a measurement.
{"formula": "Rb2KCeCl6", "space_group": "P2_1/c", "property": "electric field gradients and quadrupole couplings", "method": {"name": "r²SCAN+U (U = 1 eV on Ce)", "program": "dft", "known_error": "In our tests on 74 crystals, none a known magnet or with a U, 83 quadrupole couplings lay typically 10% from the measured ones, but small ones can be far off, and in four salts with nearly degenerate d orbitals Fe's Mössbauer splittings were mostly 1.6 to 3 times too large."}, "notes": ["The gradients are for atoms at rest. Vzz is the tensor's principal value of largest size. A coupling is the size of eQVzz/h, for the isotope's tabulated quadrupole moment Q (Stone, IAEA, INDC(NDS)-0833, 2021). A site's number counts its element's sites in the structure's order.", "Spin–orbit coupling is left out, which can move the gradients at and beside Ce. In our tests it moved some heavy elements' by next to nothing, and Bi's in Bi₂Se₃ by over half.", "The gradients are those of the magnetic state, whose order, uneven filling of the orbitals or slight distortion can give a site a gradient or an asymmetry that the structure's symmetry forbids. Where it makes a site's atoms differ, the largest is given. An NQR line leaves out the hyperfine field of that order, which would split it.", "The remaining notes are on the crystal's structure and ground state.", "In our tests on UO₂, CeO₂ and CeF₃, the gap in r²SCAN+U was about 1 to 3 eV too narrow (against the measured gaps in Chen and Kaltsoyannis, J. Phys. Chem. C 126, 11426, 2022; Lukens et al., Chemical Science, 2023; and Itoh et al., Journal of Luminescence, 2009).", "r²SCAN+U can choose the wrong magnetic order, or give one to a crystal that really has none."], "caution": "Some of these results are doubtful; see the notes after them.", "values": {"sites": {"Rb": {"Vzz_1e21_V_per_m2": -1.78, "asymmetry": 0.91, "isotope": "87Rb", "quadrupole_coupling_size_MHz": 5.76, "highest_NQR_line_MHz": 3.25}, "K": {"Vzz_1e21_V_per_m2": -0.37, "asymmetry": 0.92, "isotope": "39K", "quadrupole_coupling_size_MHz": 0.543, "highest_NQR_line_MHz": 0.307}, "Ce": {"Vzz_1e21_V_per_m2": null}, "Cl1": {"Vzz_1e21_V_per_m2": 2.02, "asymmetry": 0.49, "Vzz_axis": "towards a neighbouring Ce", "isotope": "35Cl", "quadrupole_coupling_size_MHz": 3.99, "highest_NQR_line_MHz": 2.07}, "Cl2": {"Vzz_1e21_V_per_m2": 2.59, "asymmetry": 0.49, "Vzz_axis": "towards a neighbouring Ce", "isotope": "35Cl", "quadrupole_coupling_size_MHz": 5.12, "highest_NQR_line_MHz": 2.66}, "Cl3": {"Vzz_1e21_V_per_m2": 2.23, "asymmetry": 0.52, "Vzz_axis": "towards a neighbouring Ce", "isotope": "35Cl", "quadrupole_coupling_size_MHz": 4.4, "highest_NQR_line_MHz": 2.3}}}, "structure": {"cell": {"a": 7.662, "b": 8.156, "c": 13.286, "beta": 124.03}, "sites": [["Rb", "4e", 0.2191, 0.073, 0.7464], ["K", "2a", 0, 0, 0], ["Ce", "2d", 0.5, 0, 0.5], ["Cl", "4e", 0.1551, 0.1842, 0.4467], ["Cl", "4e", 0.2566, 0.7179, 0.4346], ["Cl", "4e", 0.3803, 0.0451, 0.2635]], "relaxed_in": "r²SCAN+U (U = 1 eV on Ce)", "starting_structure": "a calculated one from the Alexandria database"}, "ground_state": {"method": "r²SCAN+U", "program": "dft", "energy_above_hull_meV_per_atom": 19, "magnetic_order": "ferromagnetic", "kind_of_order_is_decided_in_this_method": false}, "notes_on_the_results": {"notes": ["In 10²¹ V/m², Vzz comes out as −1.39 (asymmetry 0.72) at Ce. That isn't given as a value, since the f shell may be partly filled, and this calculation can't be relied on for which of its orbitals are filled.", "By Löwdin's projections, Cl1's p orbital along the axis of Vzz holds 1.82 electrons, and the two across it 1.90 each on average; Cl2's p orbital along the axis of Vzz holds 1.82 electrons, and the two across it 1.91 each on average; Cl3's p orbital along the axis of Vzz holds 1.82 electrons, and the two across it 1.90 each on average. These counts move charge from anions to cations, so they compare only between sites with like neighbours, and to about 0.03 electron. In our tests an imbalance of under 0.2 electron followed the gradient poorly.", "Where the asymmetry is near 1, Vzz's sign and axis say little.", "The remaining notes are on the crystal's structure and ground state.", "The magnetic order is undecided, since the lowest states are too close to rank with confidence. The spins lie 7.7 Å or more apart and hardly couple, so they would be paramagnetic at all but the lowest temperatures.", "The electrons with a U may settle in several states, and this is the lowest that a search found in this cell."]}, "run_times": {"this_property": ["r²SCAN+U single point with electric field gradients (20 atoms, 60 k-points, spin-polarised): 43 s on 16 vCPUs (Intel Xeon).", "r²SCAN+U single point (20 atoms, 60 k-points, spin-polarised): 26 s on 16 vCPUs (AMD EPYC).", "Together these used 18 vCPU-minutes."]}}